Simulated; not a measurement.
{"formula": "Ag5(PO4)Se", "space_group": "P4/nmm", "property": "point defect", "of": {"defect": "interstitial Se"}, "method": {"name": "r²SCAN supercell at one k-point, searched from several starting structures in PBEsol, corrected for its size, and set against HSE06's band edges", "program": "VASP 6.6.1, with our DFT code for the band edges and the permittivity, and pydefect 0.10.1 for the correction"}, "notes": ["Charges from +2 to −2 were calculated, in a supercell of 66 atoms whose images lie 9.7 Å apart. There, at one mean-value k-point, away from Γ, VASP relaxed 24 defect structures with PBEsol, and then, with r²SCAN, the best at each charge that the defect held. A relaxation stops, often at its first step in the second functional, once it is predicted to gain under 4 meV more in the first or 8 meV in the second, and that gain is counted. One that runs out of steps may have up to 50 meV left. The size correction (after Kumagai and Oba) uses a static permittivity of 10.4 to 15.1 by axis.", "The remaining notes are on the crystal's structure and ground state.", "r²SCAN puts Cu's and Ag's filled d levels too high, so such a compound's gap is typically 0.8 to 1.5 eV too narrow, and can close."], "caution": "Some of these results are doubtful; see the notes after them.", "values": {"stable_charges": null, "transition_levels": null, "formation_energy_with_fermi_level_at_valence_band_top_eV": null, "formation_energy_with_fermi_level_in_mid_gap_eV": null}, "structure": {"origin_choice": 2, "cell": {"a": 6.872, "c": 7.29}, "sites": [["Ag", "2c", 0.25, 0.25, 0.0308], ["Ag", "8j", 0.032, 0.032, 0.3053], ["P", "2a", 0.75, 0.25, 0], ["O", "8i", 0.25, 0.5656, 0.8775], ["Se", "2c", 0.25, 0.25, 0.5082]], "relaxed_in": "r²SCAN", "starting_structure": "a calculated one from the Materials Project"}, "ground_state": {"method": "r²SCAN", "program": "our DFT code", "energy_above_hull_meV_per_atom": 0, "magnetic_order": "none"}, "notes_on_the_results": {"notes": ["The band edges are HSE06's, by our DFT code, 1.4 eV apart. Aligned by the mean electrostatic potential, HSE06's valence-band top lies 0.53 eV below r²SCAN's, and its conduction-band bottom 0.22 eV above r²SCAN's, whose gap is 0.60 eV with the supercell's settings. Unless it is said below, a deep level stays put while those edges move, so its depth changes by that edge's shift.", "The defect's levels aren't settled, since at a charge of 0 a run didn't finish or didn't settle.", "The study goes on without counting those runs of the defect, so none of the numbers below is settled. As the Fermi level rises through the gap, the defect's charge goes from +1 to 0, then −2. (+1/0) lies 0.23 eV above the valence-band top and 1.12 eV below the conduction-band bottom. (0/−2) isn't settled: at a charge of −1, the search for a trapped hole found only one that has at most a quarter of its orbital on any one atom, and whose depth this method can't give. Such a carrier can still be a small polaron that one atom shares with its neighbours. By r²SCAN or r²SCAN+rVV10, with the self-interaction taken out, most that we examined had over two thirds of their orbital on seven atoms. Whatever that state's energy, the charges 0 and −2 cross 1.08 eV above the valence-band top and 0.27 eV below the conduction-band bottom. The charge of 0 may not be stable at all, since the state at a charge of −1 may lie lower. At a charge of +1 the hole has a wide orbital made of the band's own states, so that hole's energy is counted from the valence-band top, and moves with it from r²SCAN to HSE06. But one of the defect's orbitals is on the border between those that move with their band edge and those that don't, which leaves its donor level (between 0.60 and 1.12 eV below the conduction-band bottom) unsettled.", "At a charge of −2, it has 8 Ag at 2.74 to 2.82 Å and 4 O at 3.27 to 3.30 Å. At a charge of 0, it has 1 Se at 2.40 Å and 4 Ag at 2.43 to 2.70 Å, and one Se atom has moved 1.2 Å away from it. At a charge of +1, with one unpaired electron and 44% of the atoms' spin on two Se and two Ag, it has 1 Se at 2.42 Å, 3 Ag at 2.55 to 2.71 Å and 1 O at 2.82 Å, and one Ag atom has moved 2.9 Å away from it.", "Formation energy, not settled: 1.41 eV with the Fermi level in mid-gap (1.18 eV at the valence-band top and 0.87 eV at the conduction-band bottom), under the conditions of growth that favour the defect most, with a chemical potential, counted from the element at 0 K, of 0.00 eV for Se, in equilibrium with elemental Se. Under the conditions that favour it least, it costs 0.84 eV more.", "At a charge of +1 the defect can capture an electron from the conduction-band bottom, which frees 1.12 eV. Its luminescence isn't settled, since with the atoms held the charge of 0 came out below its relaxed state, so these numbers are only for information. The relaxation is −0.17 eV within the cell, and −0.04 eV with the correction for its size, which would put the emission's peak at 1.16 eV.", "At a charge of 0 at least one starting structure didn't settle, or rearranged the whole cell, and is left out.", "These further numbers aren't settled. A state at a charge of −1 isn't counted, since a carrier might trap itself more deeply. If it is counted, then by r²SCAN's own states, at +2, +1, 0, −1 and −2, (0/−1) lies 0.53 eV below the conduction-band bottom, and (−1/−2) lies 0.00 eV below the conduction-band bottom. At a charge of −1 the search for a trapped hole found one that is bound by 1.16 eV, but only 18% of it lies on its leading atom.", "Each charge's spin was chosen at a k-point that splits degenerate levels, and in PBEsol unless another came close there, so a higher one may be the true one. Only its likeliest places were calculated, so a lower one may have been missed. At a charge of +1 it has pushed one Ag so far that it may have taken that atom's site, and left that atom as the interstitial. The two may then cost less apart. Only the nearest neighbours are listed, so longer bonds may be left out."], "on_the_method": {"known_error": "This sort of defect wasn't checked systematically, but donors' levels deeper than 0.1 eV were 0.4 eV from measured ones on average, and anion vacancies' 0.6 eV; formation energies were 0.5 eV off for Schottky and Frenkel pairs, nearly all in halides, and a like calculation of neutral oxygen vacancies was 0.8 eV off."}}, "run_times": {"this_property": ["Our DFT code, r²SCAN single point (22 atoms, 36 k-points): 24 s on 4 vCPUs (Intel Xeon).", "Our DFT code, HSE06 single point with band energies (22 atoms, 54 k-points, bands at 1 k-point): 3.4 min on 16 vCPUs (Intel Xeon).", "Our DFT code, r²SCAN single point with band energies (22 atoms, 54 k-points, bands at 4 k-points): 37 s on 4 vCPUs (Intel Xeon).", "Our DFT code, r²SCAN DFPT Γ-point phonons, permittivity and Born charges with their ground state (22 atoms, 5×5×5 k-mesh, 8×8×8 k-mesh for the density and further k-points of its own for the field's response): 18 s on one H100 GPU.", "pydefect, finite-size charge corrections, 27 runs: 2 to 4 s each on 4 vCPUs, summing to 61 s.", "Its runs, timed or not, include those on the perfect crystal, and any on an element, but not those behind its hull of competing phases."]}}